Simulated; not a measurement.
{"molecule": "GaMe3(PMe3)", "what": "How trimethyl(trimethylphosphine)gallium ionises, takes up an electron and breaks into ions, in the gas", "formula": "C6H18GaP", "ligands": {"Me": "methyl", "PMe3": "trimethylphosphine"}, "about": "Each species is calculated as one molecule in vacuum, in its lowest form found. Molecules are chosen to fill series, and some have never been made.", "series": ["The ions of MMe3(PMe3), in the gas", "The ions of Ga(PMe3)X3, in the gas", "The ions of GaMe3L (L neutral), in the gas", "Ions by the loss of Me from MMe3(PMe3), in the gas", "Ions by the loss of X from Ga(PMe3)X3, in the gas", "Ions by the loss of Me from GaMe3L (L neutral), in the gas", "Ions by the loss of PMe3 from MMe3(PMe3), in the gas", "Ions by the loss of PMe3 from Ga(PMe3)X3, in the gas", "Ions by the loss of L from GaMe3L (L neutral), in the gas"], "method": {"program": "PySCF 2.15.1, with density fitting. Our own code converges most of its orbitals, by direct minimisation, moves the atoms, and does some of its sums in a faster order.", "structures": "Relaxed in ωB97X-D3(BJ) and def2-TZVP (def2-SVP on C and H past 12 atoms), with core potentials beyond Kr, and with diffuse s and p functions for an anion. Differences of its forces gave the harmonic vibrations. Hirshfeld's charges and spins rest on spherical, spin-restricted Hartree–Fock atoms in their ground configurations, with fractional fillings.", "search": "A neutral's shapes, conformers and spins were searched with the learned potential OrbMol-v2, and then with DFT. Each ion was relaxed in its likely spins, first in def2-SVP, from the neutral's structure, from forms that the potential proposed and, with up to 8 atoms, from stretched and bent ones. It's the lowest form that any start reached, even if its bonds changed. Other isomers weren't searched for, and may lie lower. A second search for GaMe2(PMe3)⁻ started with a neutral ligand pulled off.", "energies": "Differences of single points on those structures, with all electrons and scalar relativity (X2C), in x2c-TZVPPall with diffuse s, p and d functions (on H, x2c-TZVPall with a diffuse s). Each electronic state is the lowest found in ωB97X-D3(BJ), and the other methods start from it. Open shells are unrestricted, and so is a singlet where that was found to lower it. The main method is ωB97M-V, whose VV10 term is added after convergence, and B2GP-PLYP is a double hybrid. Each species has the spin that is lowest in ωB97M-V, unless all three other functionals put another lower. PBE0, and r²SCAN more so, tend to spread a hole or an extra electron too widely, which makes such ions too stable. An anion counts only if it holds its electron, in ωB97M-V and at its own structure, since the energy of one that doesn't depends on the basis.", "shared_terms": "Every method's value includes the same spin–orbit shift, from two-component X2C with Boettger's screening, in a split-valence basis, with 30% exact and 70% non-collinear Slater exchange, whose spin part is scaled where a transition metal's spin would otherwise change. In tests that scaling itself lowered a state by up to 0.14 eV (2% of an ionisation energy), and which states had it isn't recorded. The shift can also miss much of a degenerate level's lowering, which matters most in small radicals of heavy metals. Adiabatic values and thresholds are for 0 K, with the same unscaled zero-point energies. Vertical ones have none. An affinity is positive where the anion lies below the neutral.", "neutrals_whose_search_was_refined_in_PBE0-D3(BJ)_in_dft": ["GaMe3(PMe3)", "CH3", "GaMe3", "PMe3"]}, "checks_against_measurements": ["On 58 measured vertical ionisation energies of main-group molecules (all closed-shell, and mostly halides, hydrides and organics), ωB97M-V is off by a mean of 0.14 eV (1.3%), which passes the limit of 3% that was set beforehand, as do its trends. It had no case like this one, so this counts as unchecked.", "On 34 measured adiabatic ionisation energies of main-group molecules (mostly small hydrides, halides and alkyls, and none of Ga, In, Sn or Zn), ωB97M-V is off by a mean of 0.16 eV (1.6%), which passes the limit of 3% that was set beforehand, as do its trends. It had no case like this one, so this counts as unchecked.", "On 16 measured thresholds of dissociative ionisation (of halomethanes, three hydrides and three carbonyls), ωB97M-V is off by a mean of 0.25 eV (2.1%), which passes the limit of 3% that was set beforehand, as do its trends. It had no case like this one, so this counts as unchecked.", "Vertical affinities and the other thresholds have no check of their own."], "check_of_the_search": "120 of these molecules, of up to 25 atoms, were drawn at random and calculated again from other starts, with twice the search. Of 63 main-group ones, 59 kept their ionisation energies and adiabatic affinity within 0.05 eV (about 0.5% of an ionisation energy), and in 1 a value changed by over 0.2 eV or only one search found the ion. Of 57 with a transition metal, 54 kept their ionisation energies and adiabatic affinity within 0.05 eV (about 0.5% of an ionisation energy), and in none a value changed by over 0.2 eV or only one search found the ion.", "check_in_a_second_code": "Psi4 1.11 repeated ωB97M-V's single points for 56 small molecules drawn at random, from its own first guess and with no search for the electronic state. Of 99 adiabatic ionisation energies and affinities, 88 agree within 0.02 eV (about 0.2% of an ionisation energy, or 1% of an affinity), and 9 differ by over 0.1 eV. In 8 of those Psi4's total energies are the higher, as they would be if it stopped in a higher state. The median difference is 0.3 meV. ", "doubts": ["Some of these results are doubtful; see the notes after them."], "ionisation": {"vertical_ionisation_energy": {"eV": {"ωB97M-V": 8.6, "PBE0-D3(BJ)": 8.31, "r²SCAN-D4": 8.12, "B2GP-PLYP-D3(BJ)": 8.52}, "agreement": "They agree on its sign, and span 0.48 eV (6% of ωB97M-V's).", "of_which_eV": {"spin–orbit": -0.02}}, "adiabatic_ionisation_energy": {"eV": {"ωB97M-V": 7.49, "PBE0-D3(BJ)": 7.33, "r²SCAN-D4": 7.24, "B2GP-PLYP-D3(BJ)": 7.41}, "agreement": "They agree on its sign, and span 0.25 eV (3% of ωB97M-V's).", "of_which_eV": {"zero-point": -0.04, "spin–orbit": 0.0}}, "the_ion's_relaxation_from_the_neutral's_structure_in_ωB97M-V_eV": -1.09, "the_orbital_that_is_emptied_in_ωB97M-V": {"percent_on": {"C 2p": 75, "Ga 4p": 11, "H 1s": 7, "C 2s": 5}, "rms_radius_Å": 1.9, "without_that_electron_it_is_a": "doublet"}}, "attachment": {"notes": ["At the neutral's structure, GaMe3(PMe3)⁻ isn't bound in these calculations, so no vertical affinity is given.", "No form of GaMe3(PMe3)⁻ was found that holds its electron and lies less than 1 eV above GaMe3(PMe3), in ωB97X-D3(BJ) and without zero-point energy.", "With its dipole of 5.1 D in ωB97M-V, the neutral may hold an electron very weakly at its own structure, farther out than these bases reach."]}, "breaking": {"a_threshold_is": "The least energy that an electron has to bring, for two parts at rest in their lowest forms. An ion can appear later than that, since no barrier or rate of breaking is calculated, and attachment happens only at the molecule's resonances, which aren't calculated either. A negative threshold means that the step gives out energy. To break a bond into neutrals or an ion pair, an electron usually has to excite the molecule first, which can take several eV more than the energy given. Only the breaks that are listed were calculated, and another, such as one within a ligand or the loss of H2 or HX, may need less.", "breaks": [{"parts": [{"species": "GaMe2(PMe3)", "name": "dimethyl(trimethylphosphine)gallium", "spins": {"GaMe2(PMe3)": "doublet", "GaMe2(PMe3)⁺": "singlet", "GaMe2(PMe3)⁻": "singlet"}, "in_ωB97M-V_eV": {"adiabatic ionisation energy": 4.61, "adiabatic electron affinity, to GaMe2(PMe3)⁻ (as loosely held pieces)": 0.56}, "notes": ["GaMe2(PMe3)⁻ has 1 stretched or broken Ga–P bond (5.17 Å). Without the long bond, its pieces are C2H6Ga (Hirshfeld charge -0.84) and C3H9P (Hirshfeld charge -0.16)."]}, {"species": "CH3", "name": "methyl radical", "spins": {"CH3": "doublet", "CH3⁺": "singlet", "CH3⁻": "singlet"}, "in_ωB97M-V_eV": {"adiabatic ionisation energy": 9.74, "adiabatic electron affinity": 0.05}}], "thresholds": [{"bond dissociation energy at 0 K": "GaMe3(PMe3) → GaMe2(PMe3) + CH3", "eV": {"ωB97M-V": 3.27, "PBE0-D3(BJ)": 3.13, "r²SCAN-D4": 2.95, "B2GP-PLYP-D3(BJ)": 3.21}, "agreement": "They agree on its sign, and span 0.32 eV (10% of ωB97M-V's).", "of_which_eV": {"zero-point": -0.17, "spin–orbit": 0.0}}, {"dissociative ionisation": "e⁻ + GaMe3(PMe3) → GaMe2(PMe3)⁺ + CH3 + 2 e⁻", "eV": {"ωB97M-V": 7.88, "PBE0-D3(BJ)": 7.75, "r²SCAN-D4": 7.68, "B2GP-PLYP-D3(BJ)": 7.8}, "agreement": "They agree on its sign, and span 0.20 eV (3% of ωB97M-V's).", "of_which_eV": {"zero-point": -0.13, "spin–orbit": 0.0}, "dissociation_energy_of_GaMe3(PMe3)⁺_into_these_in_ωB97M-V_eV": 0.39}, {"dissociative ionisation": "e⁻ + GaMe3(PMe3) → GaMe2(PMe3) + CH3⁺ + 2 e⁻", "eV": {"ωB97M-V": 13.01, "PBE0-D3(BJ)": 13.12, "r²SCAN-D4": 13.1, "B2GP-PLYP-D3(BJ)": 12.99}, "agreement": "They agree on its sign, and span 0.13 eV (1% of ωB97M-V's).", "of_which_eV": {"zero-point": -0.13, "spin–orbit": 0.0}, "dissociation_energy_of_GaMe3(PMe3)⁺_into_these_in_ωB97M-V_eV": 5.52}, {"dissociative attachment": "e⁻ + GaMe3(PMe3) → GaMe2(PMe3)⁻ (as loosely held pieces) + CH3", "eV": {"ωB97M-V": 2.71, "PBE0-D3(BJ)": 2.78, "r²SCAN-D4": 2.66, "B2GP-PLYP-D3(BJ)": 2.84}, "agreement": "They agree on its sign, and span 0.18 eV (7% of ωB97M-V's).", "of_which_eV": {"zero-point": -0.29, "spin–orbit": 0.0}}, {"dissociative attachment": "e⁻ + GaMe3(PMe3) → GaMe2(PMe3) + CH3⁻", "eV": {"ωB97M-V": 3.22, "PBE0-D3(BJ)": 3.21, "r²SCAN-D4": 3.08, "B2GP-PLYP-D3(BJ)": 3.26}, "agreement": "They agree on its sign, and span 0.18 eV (6% of ωB97M-V's).", "of_which_eV": {"zero-point": -0.2, "spin–orbit": 0.0}}, {"ion pair": "e⁻ + GaMe3(PMe3) → GaMe2(PMe3)⁺ + CH3⁻ + e⁻", "eV": {"ωB97M-V": 7.83, "PBE0-D3(BJ)": 7.83, "r²SCAN-D4": 7.81, "B2GP-PLYP-D3(BJ)": 7.85}, "agreement": "They agree on its sign, and span 0.04 eV (1% of ωB97M-V's).", "of_which_eV": {"zero-point": -0.16, "spin–orbit": 0.0}}]}, {"parts": [{"species": "GaMe3", "name": "trimethylgallium (TMGa)", "spins": {"GaMe3": "singlet", "GaMe3⁺": "doublet", "GaMe3⁻": "doublet"}, "in_ωB97M-V_eV": {"adiabatic ionisation energy": 8.58, "adiabatic electron affinity": -0.2}}, {"species": "PMe3", "name": "trimethylphosphine", "spins": {"PMe3": "singlet", "PMe3⁺": "doublet"}, "in_ωB97M-V_eV": {"adiabatic ionisation energy": 7.79}, "notes": ["No form of PMe3⁻ was found that holds its electron and lies less than 1 eV above PMe3, in ωB97X-D3(BJ) and without zero-point energy."]}], "thresholds": [{"bond dissociation energy at 0 K": "GaMe3(PMe3) → GaMe3 + PMe3", "eV": {"ωB97M-V": 0.71, "PBE0-D3(BJ)": 0.83, "r²SCAN-D4": 0.82, "B2GP-PLYP-D3(BJ)": 0.84}, "agreement": "They agree on its sign, and span 0.13 eV (18% of ωB97M-V's).", "of_which_eV": {"zero-point": -0.06, "spin–orbit": 0.0}}, {"dissociative ionisation": "e⁻ + GaMe3(PMe3) → GaMe3⁺ + PMe3 + 2 e⁻", "eV": {"ωB97M-V": 9.29, "PBE0-D3(BJ)": 9.27, "r²SCAN-D4": 9.17, "B2GP-PLYP-D3(BJ)": 9.35}, "agreement": "They agree on its sign, and span 0.18 eV (2% of ωB97M-V's).", "of_which_eV": {"zero-point": -0.09, "spin–orbit": 0.0}, "dissociation_energy_of_GaMe3(PMe3)⁺_into_these_in_ωB97M-V_eV": 1.79}, {"dissociative ionisation": "e⁻ + GaMe3(PMe3) → GaMe3 + PMe3⁺ + 2 e⁻", "eV": {"ωB97M-V": 8.5, "PBE0-D3(BJ)": 8.4, "r²SCAN-D4": 8.33, "B2GP-PLYP-D3(BJ)": 8.52}, "agreement": "They agree on its sign, and span 0.19 eV (2% of ωB97M-V's).", "of_which_eV": {"zero-point": -0.07, "spin–orbit": 0.0}, "dissociation_energy_of_GaMe3(PMe3)⁺_into_these_in_ωB97M-V_eV": 1.01}, {"dissociative attachment": "e⁻ + GaMe3(PMe3) → GaMe3⁻ + PMe3", "eV": {"ωB97M-V": 0.91, "PBE0-D3(BJ)": 0.95, "r²SCAN-D4": 0.86, "B2GP-PLYP-D3(BJ)": 1.02}, "agreement": "They agree on its sign, and span 0.16 eV (18% of ωB97M-V's).", "of_which_eV": {"zero-point": -0.11, "spin–orbit": 0.0}}, {"ion pair": "e⁻ + GaMe3(PMe3) → GaMe3⁻ + PMe3⁺ + e⁻", "eV": {"ωB97M-V": 8.7, "PBE0-D3(BJ)": 8.53, "r²SCAN-D4": 8.37, "B2GP-PLYP-D3(BJ)": 8.7}, "agreement": "They agree on its sign, and span 0.33 eV (4% of ωB97M-V's).", "of_which_eV": {"zero-point": -0.13, "spin–orbit": 0.0}}]}], "notes": ["In ωB97M-V the lowest dissociative ionisation here is e⁻ + GaMe3(PMe3) → GaMe2(PMe3)⁺ + CH3 + 2 e⁻, at 7.88 eV. It's the lowest in the other methods too.", "In ωB97M-V the lowest dissociative attachment here is e⁻ + GaMe3(PMe3) → GaMe3⁻ + PMe3, at 0.91 eV. It's the lowest in the other methods too."]}, "structures": [{"species": "GaMe3(PMe3)", "spin": "singlet", "in_ωB97X-D3(BJ)": {"parts": [{"part": "Ga", "count": 1, "Hirshfeld_charge_e": 0.32}, {"part": "Me", "count": 3, "distances_Å": {"Ga–C": 2.0}, "Hirshfeld_charge_e": -0.22}, {"part": "PMe3", "count": 1, "distances_Å": {"Ga–P": 2.449}, "Hirshfeld_charge_e": 0.35}], "angles_degrees": {"C–Ga–C": [117], "C–Ga–P": [100]}, "zero_point_energy_eV": 6.052, "atoms_Å": "Ga 0.000 0.000 0.000; C 1.053 -1.334 -1.054; H 0.875 -1.243 -2.139; H 0.823 -2.372 -0.761; H 2.135 -1.189 -0.896; C -0.187 -0.328 1.964; H -0.920 0.351 2.432; H 0.774 -0.166 2.479; H -0.498 -1.364 2.187; C 0.070 1.905 -0.606; H 1.021 2.375 -0.306; H -0.739 2.513 -0.165; H -0.001 1.996 -1.703; C -2.670 -2.347 -0.566; P -2.262 -0.586 -0.735; C -3.586 0.269 0.167; C -2.598 -0.215 -2.481; H -3.694 -2.569 -0.902; H -1.954 -2.936 -1.157; H -2.560 -2.640 0.489; H -3.452 1.355 0.053; H -4.585 -0.016 -0.195; H -3.501 0.027 1.236; H -1.876 -0.758 -3.108; H -3.621 -0.496 -2.775; H -2.451 0.862 -2.650"}}, {"species": "GaMe3(PMe3)⁺", "spin": "doublet", "⟨S²⟩_in_ωB97M-V": 0.75, "starts_relaxed": {"by the learned potential": 24, "by DFT": 2}, "in_ωB97X-D3(BJ)": {"parts": [{"part": "Ga", "count": 1, "Hirshfeld_charge_e": 0.43, "Hirshfeld_spin": 0.12}, {"part": "Me", "count": 2, "distances_Å": {"Ga–C": 1.952}, "Hirshfeld_charge_e": -0.09, "Hirshfeld_spin": 0.04}, {"part": "Me", "count": 1, "distances_Å": {"Ga–C": 2.447}, "Hirshfeld_charge_e": 0.21, "Hirshfeld_spin": 0.78}, {"part": "PMe3", "count": 1, "distances_Å": {"Ga–P": 2.404}, "Hirshfeld_charge_e": 0.55, "Hirshfeld_spin": 0.02}], "angles_degrees": {"C–Ga–C": [97, 98, 135], "C–Ga–P": [96, 110]}, "zero_point_energy_eV": 6.015, "atoms_Å": "Ga 0.000 0.000 0.000; C 1.272 -0.775 -1.262; H 1.046 -0.505 -2.304; H 1.237 -1.875 -1.183; H 2.300 -0.459 -1.033; C -0.030 0.309 1.927; H -0.769 1.072 2.214; H 0.958 0.622 2.295; H -0.296 -0.629 2.443; C 0.246 2.334 -0.691; H 1.236 2.452 -0.238; H -0.611 2.763 -0.163; H 0.191 2.200 -1.775; C -2.731 -1.991 -0.723; P -2.240 -0.254 -0.836; C -3.469 0.687 0.095; C -2.427 0.211 -2.572; H -3.756 -2.125 -1.100; H -2.044 -2.610 -1.318; H -2.688 -2.323 0.325; H -3.259 1.763 0.015; H -4.480 0.491 -0.292; H -3.427 0.399 1.155; H -1.716 -0.360 -3.187; H -3.451 0.001 -2.918; H -2.223 1.284 -2.700"}}], "notes_on_the_results": {"doubts": ["In r²SCAN-D4 the first search's form of GaMe2(PMe3)⁻ is lower than the one given, by up to 0.07 eV."]}, "run_times": ["ωB97X-D3(BJ) relaxations of a neutral species, with its vibrations, and its single points in four functionals and with spin–orbit coupling, and its ions at that structure, its Hartree–Fock orbitals and its dipole in small fields, in PySCF, 2 runs (22 to 26 atoms): 1,430 to 1,850 s each on 8 vCPUs (AMD EPYC, Intel Xeon).", "search over the ions' shapes, conformers and spins, with the learned potential OrbMol-v2, 5 runs (4 to 26 atoms): 24 to 168 s each on 4 vCPUs (AMD EPYC).", "ωB97X-D3(BJ) relaxations of a cation, with its vibrations, and its single points in four functionals and with spin–orbit coupling, in PySCF, 2 runs (22 to 26 atoms): 1,104 to 1,988 s each on 8 vCPUs (AMD EPYC, Intel Xeon).", "ωB97X-D3(BJ) relaxations of an anion, in PySCF (26 atoms): 704 s on 8 vCPUs (AMD EPYC).", "search over shapes, conformers and spins, with the learned potential OrbMol-v2 (22 atoms): 80 s on 4 vCPUs (AMD EPYC).", "ωB97X-D3(BJ) relaxations of an anion, with its vibrations, and its single points in four functionals and with spin–orbit coupling, in PySCF (22 atoms): 1,329 s on 8 vCPUs (AMD EPYC).", "ωB97X-D3(BJ) relaxations of an anion, with its vibrations, and its single points in four functionals and with spin–orbit coupling, in PySCF (22 atoms): 938 s on 16 vCPUs (AMD EPYC).", "ωB97X-D3(BJ) relaxations of a neutral species, with its vibrations, and its single points in four functionals and with spin–orbit coupling, and its ions at that structure, its Hartree–Fock orbitals and its dipole in small fields, in PySCF, 3 runs (4 to 13 atoms): 35 to 462 s each on 4 vCPUs (AMD EPYC).", "ωB97X-D3(BJ) relaxations of a cation, with its vibrations, and its single points in four functionals and with spin–orbit coupling, in PySCF, 3 runs (4 to 13 atoms): 17 to 403 s each on 4 vCPUs (AMD EPYC).", "ωB97X-D3(BJ) relaxations of an anion, with its vibrations, and its single points in four functionals and with spin–orbit coupling, in PySCF, 2 runs (4 to 13 atoms): 29 to 648 s each on 4 vCPUs (AMD EPYC).", "ωB97X-D3(BJ) relaxations of an anion, in PySCF (13 atoms): 48 s on 4 vCPUs (AMD EPYC)."]}